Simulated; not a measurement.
{"formula": "KTaH2Cl8", "space_group": "P-1", "property": "relaxed structure and formation energy", "method": {"name": "r²SCAN+rVV10", "program": "dft", "known_error": "On layered crystals in our tests, it missed measured formation enthalpies by 0.08 eV per atom and volumes by 1.9% on average. Its competing phases and elements may have used any of our builds. Put on one zero, their energies agreed within 0.13 meV per atom in nine of ten, but about one magnetic run in fifty ended in another state."}, "notes": ["The values with spin–orbit coupling rest on a further run, with no atom moved. All the others leave it out.", "The hull is built from a list of measured and predicted phases of these elements, in the same method. Most of those were relaxed by a learned potential and then loosely by DFT, which in a few left the potential's cell as it was.", "In our tests the cohesive energies of 22 transition metals missed by 0.4 eV per atom on average, and a compound carries its elements' errors in proportion.", "A label such as Cl1 counts that element's sites, in the structure's order.", "The formation energy is relative to bcc K, bcc Ta, H₂ molecules and Cl₂ molecules.", "Our list of phases has no other structure of this formula, so none was compared.", "The gap of a halide in r²SCAN+rVV10 is typically 25 to 35% too narrow, by our tests."], "values": {"formation_energy_eV_per_atom": -1.434, "energy_above_hull_meV_per_atom": 20, "cohesive_energy_eV_per_atom": 3.47, "band_gap_eV": 3.2, "gap_is_direct": false, "least_direct_gap_eV": 3.24, "density_g_per_cm3": 2.79, "volume_Å3_per_atom": 25.12, "magnetic_order": "none", "formation_energy_with_spin_orbit_eV_per_atom": -1.433, "band_gap_with_spin_orbit_eV": 3.11, "least_direct_gap_with_spin_orbit_eV": 3.15, "dimensions_of_bonding": 2, "is_polar": false, "nearest_neighbours_Å": {"H–Cl": 1.31, "Ta–Cl": 2.35, "K–Cl": 3.11}, "neighbours": {"K": "8 Cl (6 at 3.11 to 3.29 and 2 at 3.79 Å) [2 more Cl at 4.04 Å]", "Ta": "6 Cl (2 at 2.35, 2 at 2.36 and 2 at 2.37 Å) [TaCl₆ octahedron]", "H": "1 Cl at 1.31 Å, facing 1 Cl at 2.18 Å (Cl–H···Cl 170°)", "Cl1 and Cl2": "1 Ta at 2.35 to 2.37 Å and 1 K at 3.11 to 3.29 Å", "Cl3": "1 H at 2.18 Å (bonded to another atom) and 1 Ta at 2.36 Å", "Cl4": "1 H at 1.31 Å and 2 K at 3.19 and 3.79 Å (K–Cl–K 125°)"}, "lowest_mixture_of_other_formulas": [{"formula": "KTaCl6", "space_group": "C2/c", "share_of_atoms": 0.667, "formation_energy_eV_per_atom": -1.865, "structure_is_from": "the Materials Project"}, {"formula": "HCl", "space_group": "Cmc2_1", "share_of_atoms": 0.333, "formation_energy_eV_per_atom": -0.632, "structure_is_from": "the Materials Project"}], "energy_above_that_mixture_meV_per_atom": 20}, "structure": {"cell": {"a": 6.2, "b": 6.429, "c": 8.65, "alpha": 116.26, "beta": 93.67, "gamma": 99.36}, "sites": [["K", "1a", 0, 0, 0], ["Ta", "1b", 0, 0, 0.5], ["H", "2i", 0.4515, 0.5225, 0.7937], ["Cl", "2i", 0.0564, 0.7104, 0.2268], ["Cl", "2i", 0.1559, 0.8026, 0.6368], ["Cl", "2i", 0.3524, 0.2306, 0.5306], ["Cl", "2i", 0.5013, 0.7214, 0.9384]], "relaxed_in": "r²SCAN+rVV10", "before_relaxation": {"source": "a calculated one from the Alexandria database", "space_group": "P-1", "cell": {"a": 6.77, "b": 7.407, "c": 8.81, "alpha": 113.77, "beta": 90.62, "gamma": 110.63}, "sites": [["K", "1a", 0, 0, 0], ["Ta", "1b", 0, 0, 0.5], ["H", "2i", 0.4354, 0.5444, 0.7875], ["Cl", "2i", 0.0584, 0.7777, 0.2378], ["Cl", "2i", 0.1075, 0.814, 0.6276], ["Cl", "2i", 0.3622, 0.2461, 0.5581], ["Cl", "2i", 0.4837, 0.7222, 0.926]]}}, "notes_on_the_results": {"notes": ["DFT reaches this structure both by itself and after a learned potential has taken the relaxation's first steps. No distortion of lower symmetry was looked for, except any that an order of spins or orbitals brings, so the crystal may be unstable against one.", "The strongest bonds, judged by their lengths, form layers, and the shortest contact between those is H–Cl at 2.18 Å. Between atoms other than H it is Cl–Cl at 3.45 Å.", "No moments survive from a start with parallel spins.", "The band gap is indirect, from Γ to the zone-boundary point k = (0.5, −0.5, 0). The least direct gap lies at a point near k = (0.08, 0.48, −0.01). Here k is in the reciprocal axes of the conventional cell."]}, "run_times": {"relaxation_and_ground_state": ["The learned potential PET-MAD, first guess at the structure, which DFT may not use (12 atoms): 11 s on 4 vCPUs (Intel Xeon).", "r²SCAN+rVV10 single point, 2 runs (12 atoms, 36 k-points, spin-polarised): 6 s each on 16 vCPUs (Intel Xeon).", "r²SCAN+rVV10 single point (12 atoms, 24 k-points): 9 s on 4 vCPUs (Intel Xeon).", "r²SCAN+rVV10 relaxation, 5 runs (12 atoms): from 5 s (24 k-points, 2 steps) to 14 s (36 k-points, 10 steps) on 16 vCPUs (Intel Xeon), summing to 46 s.", "r²SCAN+rVV10 single point with band energies, 3 runs (12 atoms, 40 k-points): from 9 s (bands at 145 k-points) to 18 s (bands at 98 k-points) on 16 vCPUs (Intel Xeon), summing to 36 s.", "r²SCAN+rVV10+SOC single point with band energies (12 atoms, 24 k-points, bands at 13 k-points): 11 s on 16 vCPUs (Intel Xeon).", "Together these used 29 vCPU-minutes."]}}